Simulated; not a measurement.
{"formula": "Na3H5Se4O16", "space_group": "P-1", "property": "orbital make-up of the electronic states", "method": {"name": "r²SCAN, with Löwdin's projections of the states", "program": "our DFT code", "known_error": "In our tests on 61 crystals, our DFT code and VASP agreed within 0.05 eV on a centre and 1 point on a share nine times in ten, but another choice of orbitals often changes a share by 10 to 60% of itself, and typically moves a centre by 0.1 eV, or by 0.3 for an early metal's d and 0.7 for a metal's p."}, "notes": ["Our DFT code projects the states on free atoms' orbitals, made orthogonal by Löwdin's method, and our own script averages over energy, so counts and shares are approximate.", "A shell's centre is the mean energy of the middle 80% of its filled states, over all its element's atoms, and its marks are the means around their 10% and 90% points. Its count includes its share of the bonds, so a formally empty shell has one too.", "Energies are from the valence-band top, and states are counted down to −12 eV. A shell may have gaps between its marks, so its centre is a mean and needn't be a level. Weight in a distant band can pull a mark far out, and the centre too.", "The shares of the highest filled and the lowest empty state are means over any states that are degenerate with them. Those within 0.3 eV can differ, since a flatter band nearby can outweigh that state.", "These states are calculated without spin–orbit coupling, which would split Se 4p.", "The remaining notes are on the crystal's structure and ground state.", "The gap in r²SCAN is typically 20 to 30% too narrow, by our tests."], "caution": "Some of these results are doubtful; see the notes after them.", "values": {"filled_shells": {"H 1s": {"electrons_per_atom": 0.4, "centre_eV": -6.85, "lower_mark_eV": -10.1, "upper_mark_eV": -3.3}, "Se 4p": {"electrons_per_atom": 1.5, "centre_eV": -5.13, "lower_mark_eV": -6.9, "upper_mark_eV": -2.9}, "O 2p": {"electrons_per_atom": 4.9, "centre_eV": -2.06, "lower_mark_eV": -6.2, "upper_mark_eV": -0.2}}, "shares_within_0.3_eV_of_the_valence_band_top_percent": {"O 2p": 99, "the rest": 1}, "shares_within_0.3_eV_of_the_conduction_band_bottom_percent": {"O 2p": 32, "H 1s": 5, "the rest": 63}, "shares_of_the_highest_filled_state_percent": {"O 2p": 99, "the rest": 1}, "shares_of_the_lowest_empty_state_percent": {"O 2p": 29, "H 1s": 5, "the rest": 66}}, "structure": {"cell": {"a": 5.839, "b": 7.257, "c": 8.929, "alpha": 105.02, "beta": 91.78, "gamma": 105.64}, "sites": [["Na", "1a", 0, 0, 0], ["Na", "2i", 0.1947, 0.3717, 0.4194], ["H", "1d", 0.5, 0, 0], ["H", "2i", 0.1469, 0.3878, 0.884], ["H", "2i", 0.4075, 0.1245, 0.6387], ["Se", "2i", 0.2073, 0.8581, 0.3418], ["Se", "2i", 0.3318, 0.6735, 0.8251], ["O", "2i", 0.0298, 0.8309, 0.188], ["O", "2i", 0.108, 0.7593, 0.8018], ["O", "2i", 0.1187, 0.6772, 0.4208], ["O", "2i", 0.2583, 0.0791, 0.4644], ["O", "2i", 0.2614, 0.5206, 0.9439], ["O", "2i", 0.4231, 0.5595, 0.6686], ["O", "2i", 0.4388, 0.1431, 0.0674], ["O", "2i", 0.4745, 0.8473, 0.2687]], "relaxed_in": "r²SCAN", "starting_structure": "a measured one from the Crystallography Open Database"}, "ground_state": {"method": "r²SCAN", "program": "our DFT code", "energy_above_hull_meV_per_atom": 1, "magnetic_order": "none"}, "notes_on_the_results": {"notes": ["What a shell has below the lowest energy that is counted, as in the 2s bands of N, O and F, is left out, so its count can be short. That limit may run through a band here, so the marks and centres of H 1s may depend on it.", "The rest of the states lies in shells that aren't named, such as most elements' outer s, or in no orbital, as between the atoms. At the conduction-band bottom it is so large that the named shells are a poor description. Most metals' empty p shells aren't projected on, so their neighbours' counts and shares take in part of that weight."]}, "run_times": {"this_property": ["Our DFT code, r²SCAN single point with density of states (28 atoms, 60 k-points, 630-point k-mesh for the density of states): 65 s on 16 vCPUs (AMD EPYC)."]}}